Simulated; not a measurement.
{"formula": "Ba8BiSb3At4", "space_group": "R-3m", "property": "orbital make-up of the electronic states", "method": {"name": "r²SCAN+rVV10, with Löwdin's projections of the states", "program": "our DFT code", "known_error": "In our tests on 61 crystals, our DFT code and VASP agreed within 0.05 eV on a centre and 1 point on a share nine times in ten, but another choice of orbitals often changes a share by 10 to 60% of itself, and typically moves a centre by 0.1 eV, or by 0.3 for an early metal's d and 0.7 for a metal's p."}, "notes": ["Our DFT code projects the states on free atoms' orbitals, made orthogonal by Löwdin's method, and our own script averages over energy, so counts and shares are approximate.", "A shell's centre is the mean energy of the middle 80% of its filled states, over all its element's atoms, and its marks are the means around their 10% and 90% points. Its count includes its share of the bonds, so a formally empty shell has one too.", "Energies are from the valence-band top, and states are counted down to −17 eV. A shell may have gaps between its marks, so its centre is a mean and needn't be a level. Weight in a distant band can pull a mark far out, and the centre too.", "The shares of the highest filled and the lowest empty state are means over any states that are degenerate with them. Those within 0.3 eV can differ, since a flatter band nearby can outweigh that state.", "The rest of the states lies in shells that aren't named, such as most elements' outer s, or in no orbital, as between the atoms. Most metals' empty p shells aren't projected on, so their neighbours' counts and shares take in part of that weight.", "The empty d shell of Ba is projected on for the shares, and not for the counts.", "The d shell of Ba is wide enough to take in part of the neighbours' states, so its weight in the filled states can be too high.", "These states are calculated without spin–orbit coupling, which would split At 6p, Ba 5p, Bi 6p and Sb 5p, and could mix or swap the make-up of the band edges.", "The remaining notes are on the crystal's structure and ground state.", "Nearly all the compounds of At from which the hull is built are copies of like elements' compounds, so a missing competing phase is likelier than usual.", "Spin–orbit coupling, left out unless a result names it, is strong in At. In our r²SCAN tests it raised four astatides' formation energies by 0.2 eV per At atom, lowered KAtF₄'s by as much, and narrowed the astatides' gaps by up to 0.9 eV.", "The ground state's two gaps alone don't show whether spin–orbit coupling has inverted the bands.", "Without spin–orbit coupling, the gap in r²SCAN+rVV10 of a compound of Pb, Bi or Po can be far wider than the real one, as it is in PbTe and Bi₂Te₃.", "With spin–orbit coupling a gap in r²SCAN+rVV10 is usually too narrow, unless the bands are inverted, so it needn't be nearer the real one than the gap without."], "values": {"filled_shells": {"Ba 5p": {"electrons_per_atom": 6.0, "centre_eV": -13.33, "lower_mark_eV": -13.5, "upper_mark_eV": -13.2}, "Bi 6s": {"electrons_per_atom": 1.8, "centre_eV": -8.9, "lower_mark_eV": -9.6, "upper_mark_eV": -8.9}, "Bi 6p": {"electrons_per_atom": 5.0, "centre_eV": -0.36, "lower_mark_eV": -1.0, "upper_mark_eV": -0.1}, "Sb 5s": {"electrons_per_atom": 1.8, "centre_eV": -7.3, "lower_mark_eV": -7.7, "upper_mark_eV": -7.2}, "Sb 5p": {"electrons_per_atom": 5.0, "centre_eV": -0.47, "lower_mark_eV": -1.0, "upper_mark_eV": -0.2}, "At 6p": {"electrons_per_atom": 5.7, "centre_eV": -3.41, "lower_mark_eV": null, "upper_mark_eV": -3.1}}, "shares_within_0.3_eV_of_the_valence_band_top_percent": {"Sb 5p": 44, "Ba 5d": 28, "Bi 6p": 23, "At 6p": 1, "the rest": 3}, "shares_within_0.3_eV_of_the_conduction_band_bottom_percent": {"Ba 5d": 93, "Sb 5p": 1, "At 6p": 1, "the rest": 5}, "shares_of_the_highest_filled_state_percent": {"Bi 6p": 43, "Ba 5d": 27, "Sb 5p": 24, "At 6p": 4, "the rest": 2}, "shares_of_the_lowest_empty_state_percent": {"Ba 5d": 96, "the rest": 4}}, "structure": {"cell": {"a": 10.174, "c": 25.07}, "sites": [["Ba", "6c", 0, 0, 0.2623], ["Ba", "18h", 0.1655, 0.8345, 0.5952], ["Bi", "3a", 0, 0, 0], ["Sb", "9e", 0.5, 0, 0], ["At", "3b", 0, 0, 0.5], ["At", "9d", 0.5, 0, 0.5]], "relaxed_in": "r²SCAN+rVV10", "starting_structure": "a guess, made by putting other elements into another crystal's structure, with its cell estimated from like compounds, by learned potentials and a fit to DFT's volumes"}, "ground_state": {"method": "r²SCAN+rVV10", "program": "our DFT code", "energy_above_hull_meV_per_atom": 0, "magnetic_order": "none"}, "notes_on_the_results": {"notes": ["Part of At 6p lies far down, among the s bands, which pull its lower mark down to −3.8 eV, so that isn't given as a value.", "The highest energy at which Ba 5p holds most of the states is −13.17 eV, and the next band begins 4.25 eV above that."]}, "run_times": {"this_property": ["Our DFT code, r²SCAN+rVV10 single point with density of states, 2 runs (16 atoms, 3×3×3 k-mesh, 7×7×7 k-mesh for the density of states): 65 to 75 s each on 16 vCPUs (Intel Xeon).", "Of these, the runs added for the analysis of the shells (methods run: r²SCAN+rVV10) used 17 vCPU-minutes.", "Of these, the runs added for the analysis of the band edges (methods run: r²SCAN+rVV10) used 20 vCPU-minutes.", "A calculation may also rest on runs that weren't added for it."]}}